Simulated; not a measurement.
{"formula": "Ce", "space_group": "Cmcm", "property": "electric field gradients and quadrupole couplings", "method": {"name": "r²SCAN", "program": "dft", "known_error": "In our tests on 74 crystals, none a known magnet or with a U, 83 quadrupole couplings lay typically 10% from the measured ones, but small ones can be far off, and in four salts with nearly degenerate d orbitals Fe's Mössbauer splittings were mostly 1.6 to 3 times too large."}, "notes": ["The gradients are for atoms at rest. Vzz is the tensor's principal value of largest size, in 10²¹ V/m², and η its asymmetry.", "Nothing at Ce counts as a value, since the f shell may be partly filled, and this calculation can't be relied on for which of its orbitals are filled.", "Spin–orbit coupling is left out, which can move the gradients at and beside Ce. In our tests it moved some heavy elements' by next to nothing, and Bi's in Bi₂Se₃ by over half.", "The gradients are those of the magnetic state, whose order, uneven filling of the orbitals or slight distortion can give a site a gradient or an asymmetry that the structure's symmetry forbids.", "The remaining notes are on the crystal's structure and ground state.", "r²SCAN leaves the 4f electron of trivalent Ce at the Fermi level, which can make an insulator a metal. A partly filled 4f shell has several states in r²SCAN, and a calculation can end in one that is up to 0.1 eV per atom above the lowest."], "caution": "The crystal's structure or ground state is in some doubt; see the notes after the results.", "values": {"sites": null}, "structure": {"cell": {"a": 3.149, "b": 6.187, "c": 5.207}, "sites": [["Ce", "4c", 0, 0.0963, 0.25]], "relaxed_in": "r²SCAN", "starting_structure": "a calculated one from the Materials Project"}, "ground_state": {"method": "r²SCAN", "program": "dft", "energy_above_hull_meV_per_atom": 26, "magnetic_order": "ferromagnetic", "kind_of_order_is_decided_in_this_method": false}, "notes_on_the_results": {"notes": ["At Ce, Vzz = −6.32 along b and η = 0.05.", "The remaining notes are on the crystal's structure and ground state.", "Another structure of this formula, a measured one (COD 9010987) in space group Fm-3m, lies 25 meV per atom below the crystal.", "The magnetic order is undecided, since no order with opposed spins was tried. DFT often gives a metal weak moments that the real one lacks, so this one's may not be real."]}, "run_times": {"this_property": ["r²SCAN single point with electric field gradients, 2 runs (2 atoms, spin-polarised): 64 s (8,320 k-points) and 2.4 min (20,736 k-points) on 16 vCPUs (AMD EPYC)."]}}